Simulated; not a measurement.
{"formula": "Ca2MnAl2Si3O13", "space_group": "P2_1/m", "property": "magnetic ground state among collinear orders", "method": {"name": "r²SCAN+U (U = 1.7 eV on Mn)", "program": "dft", "known_error": "On oxides and halides with a U in our tests, it told rightly whether a magnet has a net moment or is an antiferromagnet in 158 of 184, missed measured ordered moments by 0.3 μB on average, and gave an order to 10 of 11 that really have none. Its competing phases and elements may have used any of our builds. Put on one zero, their energies agreed within 0.13 meV per atom in nine of ten, but about one magnetic run in fifty ended in another state."}, "notes": ["The moments are spins alone, and a site's is that within a sphere whose radius is about 0.4 of its atom's shortest bond.", "In our tests on oxides, the gap in r²SCAN with a U missed measured ones by 0.5 eV on average, and was about as often too wide as too narrow."], "caution": "Some of these results are doubtful; see the notes after them.", "structure": {"cell": {"a": 8.879, "b": 5.729, "c": 10.079, "beta": 111.6}, "sites": [["Ca", "2e", 0.2203, 0.25, 0.5882], ["Ca", "2e", 0.5842, 0.25, 0.8382], ["Mn", "2a", 0, 0, 0], ["Al", "2d", 0.5, 0, 0.5], ["Al", "2e", 0.9769, 0.25, 0.2806], ["Si", "2e", 0.3027, 0.25, 0.981], ["Si", "2e", 0.6014, 0.25, 0.2652], ["Si", "2e", 0.8669, 0.25, 0.675], ["O", "2e", 0.028, 0.25, 0.1268], ["O", "2e", 0.3114, 0.25, 0.8282], ["O", "2e", 0.3699, 0.25, 0.4459], ["O", "2e", 0.4936, 0.25, 0.0919], ["O", "2e", 0.6723, 0.25, 0.6168], ["O", "2e", 0.7884, 0.25, 0.2864], ["O", "2e", 0.9428, 0.25, 0.8588], ["O", "4f", 0.0589, 0.5158, 0.3696], ["O", "4f", 0.2182, 0.0187, 0.0202], ["O", "4f", 0.4401, 0.5185, 0.6645]], "relaxed_in": "r²SCAN+U (U = 1.7 eV on Mn)", "starting_structure": "a calculated one from the Alexandria database"}, "values": {"magnetic_order": "ferromagnetic", "kind_of_order_is_decided_in_this_method": false, "net_moment_μB_per_formula_unit": 3.0, "magnetisation_T": 0.15, "site_moments_μB": {"Mn": 2.59}, "list_of_orders": [{"order": "parallel spins", "energy_meV_per_magnetic_atom": 0}, {"order": "spins opposed in none of the Mn–Mn pairs at 2.86 Å, all at 8.88 Å and all at 10.08 Å", "energy_meV_per_magnetic_atom": 0.0}, {"order": "spins opposed in none of the Mn–Mn pairs at 2.86 Å, none at 8.88 Å and all at 10.08 Å", "energy_meV_per_magnetic_atom": 0.0}, {"order": "spins opposed in none of the Mn–Mn pairs at 2.86 Å, all at 8.88 Å and none at 10.08 Å", "energy_meV_per_magnetic_atom": 0.0}, {"order": "spins opposed in all of the Mn–Mn pairs at 2.86 Å, none at 8.88 Å and none at 10.08 Å", "energy_meV_per_magnetic_atom": 15.2}]}, "ground_state": {"method": "r²SCAN+U", "program": "dft", "energy_above_hull_meV_per_atom": 67}, "notes_on_the_results": {"notes": ["By their coarse meshes of k-points, the list's energies can be several meV off.", "The magnetic order is undecided, since the lowest states are too close to rank with confidence. One of them has opposed spins and no net moment, and the values are for another.", "This is the lowest state found from 17 collinear starts. The list's distances and energies, per Mn, are from rougher runs with fewer k-points, on the structure relaxed from parallel spins. With the full k-points, and relaxed only where that promised a gain, the best other state lies within 0.1 meV per Mn of it. The list leaves out further states, from +5.9 up.", "The electrons with a U may settle in several states, and this is the lowest that a search found in this cell."]}}